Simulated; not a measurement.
{"material": "amorphous Ge₂Y₂O₇ on Si", "family": "amorphous insulators on silicon, germanium and other cubic channels", "design": {"channel": "Si", "host": "Ge", "guest": "Y", "share": 0.5, "nitrogen": 0}, "what": "one periodic stack of amorphous Ge₂Y₂O₇ and Si(001), with two interfaces", "formula": "Y22Ge22O93Si88", "method": "A stack is periodic, with two abrupt interfaces on Si(001), and has no native oxide, interlayer, hydrogen or fixed charge. The insulator has just enough extra anions to take the electrons of the faces' cut bonds. The insulator was melted and quenched between the faces by the learned potential PET-MAD, with every mass set to 25 u, under restraints that keep the channel whole, its back bonds free of anions, the anions apart and the film unpolarised. Then r²SCAN relaxed it for up to about eight steps at one k-point, with the channel's inner planes held, and lined up the two sides by the potentials at their atoms. The insulator's edges are medians over 6 cells of the glass alone, which PET-MAD quenched and r²SCAN relaxed. They are from PBE0 with 1/ε∞ of exact exchange, in one snapshot of PET-MAD's zero-point and 300 K vibrations. The channel's edges are HSE06's at r²SCAN's lattice, with the valence edge raised as spin–orbit coupling raises r²SCAN's. The code is our DFT code, but for the channel's lattice and spin–orbit shift and the glass's ε∞, which are VASP's.", "check_against_measurements": {"summary": "This method failed its check, against internal photoemission from one group on 12 channels and photoemission from seven groups on silicon. Between channels, a change in the insulator's conduction edge over the channel's valence edge was 0.68 eV off (root mean square), where 0.5 was allowed and predicting no change gives 0.70. A change of insulator was 0.69 eV off for electrons, against 0.64, and 0.87 for holes, against 0.92. Without silica, both were about twice as far off as predicting no change. Against internal photoemission, the conduction edges of insulators other than silica lay 0.5 eV too low on silicon, on average, and 0.5 eV too high on germanium. Barriers for holes were 0.7 eV too high on average, and Al₂O₃'s and HfO₂'s on silicon 0.9 to 2.3 eV too high. Nine of the alloy channels weren't compared, SiGe among them. The channel's gap, which the barrier for electrons subtracts, is unchecked, as are the density, the permittivity and the bonds.", "properties": {}}, "caveats": ["The potential feels no long-range field, and it sets where the ions near the interface end up, and so the interface's dipole. Melting eight pairs again in r²SCAN moved their mean barriers by up to 0.7 eV, and the standard errors leave that out.", "A stack has a gap if r²SCAN gives it over 0.3 eV at its one k-point. The others are averaged in, and the mean is unsound if they are the majority.", "By our own rule, a cell is partly crystallised if its cations' strongest Bragg peak is over half a perfect crystal's. Glassy ones have 0.15 to 0.4 of it, and some lie between.", "The hybrid's gaps of these glasses can miss those of real films by about 2 eV either way. Silica's is 9.9 eV against a measured 8.9 (Afanas'ev and Stesmans, 2000)."], "against_photoemission": "This very pair wasn't compared. In the check's Y₂O₃ on Si, the insulator's conduction edge over the channel's valence edge is 0.13 eV below the median of 2 series of measurements (whose values span 0.4 eV), and the barrier for holes is 0.14 eV below the median of 2 series of measurements (whose values span 0.8 eV). This design may miss by another amount.", "this_stack": {"electron_barrier_ev": null, "hole_barrier_ev": null, "r2scan_gap_at_one_k_point_ev": 0.055}, "mean_of_all_stacks": {"electron_barrier_ev": null, "hole_barrier_ev": null, "percent_with_a_gap": 40.0}, "partly_crystallised": false, "strongest_bragg_peak_of_the_cations": 0.171, "mean_atom_of_the_channel_faces": {"bonds_to_insulator_anions": 2.0, "bonds_to_insulator_cations": 0.0, "bonds_along_the_face": 0.0, "share_with_under_four_bonds": 0.0}, "largest_force_left_ev_angstrom": 0.461, "quench_ps": 14.1, "structure_from_learned_potential": {"lattice_angstrom": [[10.88, 0.0, 0.0], [0.0, 10.88, 0.0], [0.0, 0.0, 32.691]], "sites_fractional": [["Si", 0.9769, 0.981, 0.4215], ["Si", 0.2521, 0.2744, 0.418], ["Si", 0.9682, 0.485, 0.4235], ["Si", 0.272, 0.7733, 0.4177], ["Si", 0.4742, 0.9849, 0.416], ["Si", 0.7647, 0.2724, 0.4177], ["Si", 0.4752, 0.481, 0.418], ["Si", 0.7666, 0.7731, 0.4211], ["Si", 0.1138, 0.3846, 0.3771], ["Si", 0.3638, 0.1281, 0.3761], ["Si", 0.1213, 0.8765, 0.3774], ["Si", 0.3745, 0.6279, 0.3756], ["Si", 0.6222, 0.3776, 0.3759], ["Si", 0.8732, 0.1242, 0.3775], ["Si", 0.6258, 0.8785, 0.3768], ["Si", 0.8708, 0.6282, 0.378], ["Si", 0.9992, 0.2494, 0.3347], ["Si", 0.2449, 0.9996, 0.3338], ["Si", 0.0, 0.7481, 0.3348], ["Si", 0.2472, 0.5015, 0.3342], ["Si", 0.4978, 0.2488, 0.3343], ["Si", 0.7491, 0.0023, 0.334], ["Si", 0.5032, 0.7503, 0.334], ["Si", 0.7488, 0.503, 0.3343], ["Si", 0.125, 0.125, 0.2912], ["Si", 0.375, 0.375, 0.2912], ["Si", 0.125, 0.625, 0.2912], ["Si", 0.375, 0.875, 0.2912], ["Si", 0.625, 0.125, 0.2912], ["Si", 0.875, 0.375, 0.2912], ["Si", 0.625, 0.625, 0.2912], ["Si", 0.875, 0.875, 0.2912], ["Si", 0.0, 0.0, 0.2496], ["Si", 0.25, 0.25, 0.2496], ["Si", 0.0, 0.5, 0.2496], ["Si", 0.25, 0.75, 0.2496], ["Si", 0.5, 0.0, 0.2496], ["Si", 0.75, 0.25, 0.2496], ["Si", 0.5, 0.5, 0.2496], ["Si", 0.75, 0.75, 0.2496], ["Si", 0.125, 0.375, 0.208], ["Si", 0.375, 0.125, 0.208], ["Si", 0.125, 0.875, 0.208], ["Si", 0.375, 0.625, 0.208], ["Si", 0.625, 0.375, 0.208], ["Si", 0.875, 0.125, 0.208], ["Si", 0.625, 0.875, 0.208], ["Si", 0.875, 0.625, 0.208], ["Si", 0.0, 0.25, 0.1664], ["Si", 0.25, 0.0, 0.1664], ["Si", 0.0, 0.75, 0.1664], ["Si", 0.25, 0.5, 0.1664], ["Si", 0.5, 0.25, 0.1664], ["Si", 0.75, 0.0, 0.1664], ["Si", 0.5, 0.75, 0.1664], ["Si", 0.75, 0.5, 0.1664], ["Si", 0.125, 0.125, 0.1248], ["Si", 0.375, 0.375, 0.1248], ["Si", 0.125, 0.625, 0.1248], ["Si", 0.375, 0.875, 0.1248], ["Si", 0.625, 0.125, 0.1248], ["Si", 0.875, 0.375, 0.1248], ["Si", 0.625, 0.625, 0.1248], ["Si", 0.875, 0.875, 0.1248], ["Si", 0.0045, 0.9986, 0.082], ["Si", 0.255, 0.2449, 0.0813], ["Si", 0.0063, 0.5003, 0.0813], ["Si", 0.2488, 0.7467, 0.0831], ["Si", 0.5079, 0.9933, 0.0817], ["Si", 0.7561, 0.2441, 0.0834], ["Si", 0.5023, 0.4982, 0.0834], ["Si", 0.7532, 0.7466, 0.0808], ["Si", 0.1342, 0.3744, 0.0392], ["Si", 0.3883, 0.1201, 0.0396], ["Si", 0.1322, 0.8738, 0.0399], ["Si", 0.3711, 0.6176, 0.0424], ["Si", 0.6326, 0.3724, 0.0441], ["Si", 0.8844, 0.1263, 0.0395], ["Si", 0.6268, 0.8653, 0.0366], ["Si", 0.8858, 0.6275, 0.038], ["Si", 0.991, 0.2751, 0.996], ["Si", 0.281, 0.9764, 0.9987], ["Si", 0.9927, 0.7755, 0.9932], ["Si", 0.2854, 0.4695, 0.9951], ["Si", 0.5012, 0.2656, 0.9992], ["Si", 0.7743, 0.9842, 0.9984], ["Si", 0.4723, 0.7493, 0.9975], ["Si", 0.7729, 0.4763, 0.0021], ["O", 0.0676, 0.6058, 0.8317], ["Ge", 0.8977, 0.4333, 0.5442], ["O", 0.5848, 0.3986, 0.7962], ["O", 0.7038, 0.7132, 0.4605], ["O", 0.3071, 0.9713, 0.8379], ["O", 0.4887, 0.477, 0.5526], ["Ge", 0.149, 0.75, 0.6026], ["Y", 0.3668, 0.363, 0.5013], ["O", 0.6454, 0.2587, 0.718], ["O", 0.5784, 0.1841, 0.8636], ["O", 0.4311, 0.1864, 0.7726], ["O", 0.601, 0.6407, 0.8755], ["O", 0.524, 0.2243, 0.5238], ["O", 0.4888, 0.5969, 0.7194], ["Y", 0.9942, 0.2925, 0.7905], ["O", 0.0303, 0.7596, 0.9452], ["Ge", 0.7898, 0.057, 0.5619], ["Y", 0.4103, 0.5926, 0.9017], ["O", 0.8773, 0.3719, 0.9924], ["O", 0.4701, 0.9962, 0.5597], ["O", 0.215, 0.7059, 0.8914], ["Ge", 0.739, 0.4234, 0.8019], ["Y", 0.0795, 0.1503, 0.5142], ["O", 0.89, 0.8865, 0.9884], ["O", 0.2322, 0.0221, 0.9557], ["O", 0.0559, 0.0163, 0.7123], ["O", 0.3612, 0.3295, 0.6825], ["O", 0.8508, 0.0983, 0.877], ["O", 0.2987, 0.8538, 0.7145], ["O", 0.5048, 0.5116, 0.4657], ["O", 0.6767, 0.336, 0.6473], ["O", 0.9248, 0.7454, 0.8723], ["O", 0.4745, 0.2501, 0.6047], ["O", 0.7464, 0.0325, 0.9538], ["Ge", 0.8592, 0.2557, 0.8744], ["O", 0.0178, 0.6808, 0.6297], ["Ge", 0.7699, 0.6644, 0.7187], ["O", 0.3056, 0.1122, 0.6134], ["O", 0.9447, 0.0484, 0.5562], ["O", 0.099, 0.9969, 0.878], ["Y", 0.6406, 0.373, 0.5831], ["O", 0.2916, 0.4731, 0.8492], ["Ge", 0.9803, 0.5268, 0.6169], ["O", 0.8668, 0.375, 0.4311], ["Y", 0.3155, 0.8568, 0.7821], ["O", 0.9026, 0.0953, 0.7814], ["O", 0.5159, 0.0483, 0.4591], ["O", 0.739, 0.5443, 0.6858], ["Ge", 0.3558, 0.5115, 0.5856], ["O", 0.874, 0.8744, 0.4329], ["O", 0.1358, 0.1149, 0.7933], ["O", 0.2859, 0.1966, 0.5372], ["O", 0.7317, 0.1928, 0.5837], ["O", 0.1858, 0.8489, 0.6431], ["Y", 0.8931, 0.6954, 0.8045], ["O", 0.0041, 0.5234, 0.909], ["O", 0.6995, 0.2269, 0.4601], ["Ge", 0.204, 0.5462, 0.8105], ["Ge", 0.0589, 0.6635, 0.8903], ["Ge", 0.6095, 0.7956, 0.8934], ["O", 0.7107, 0.026, 0.5156], ["O", 0.5024, 0.0803, 0.6886], ["Ge", 0.0284, 0.158, 0.6865], ["O", 0.4844, 0.6606, 0.9591], ["O", 0.226, 0.7118, 0.4588], ["Y", 0.3833, 0.685, 0.6691], ["Y", 0.3372, 0.9817, 0.6645], ["O", 0.2087, 0.2548, 0.4649], ["Ge", 0.19, 0.0829, 0.8451], ["Ge", 0.315, 0.2659, 0.6345], ["Y", 0.1343, 0.6328, 0.5092], ["O", 0.7499, 0.4776, 0.5286], ["O", 0.3915, 0.3641, 0.9914], ["Ge", 0.6134, 0.129, 0.4912], ["O", 0.051, 0.2572, 0.9516], ["Y", 0.7257, 0.0589, 0.825], ["O", 0.0183, 0.2786, 0.7231], ["Ge", 0.5559, 0.883, 0.5873], ["Y", 0.8371, 0.366, 0.6939], ["Y", 0.8649, 0.9189, 0.9125], ["Y", 0.1772, 0.4164, 0.7045], ["Ge", 0.6594, 0.8689, 0.7574], ["O", 0.9264, 0.6874, 0.7312], ["O", 0.6984, 0.9638, 0.6007], ["O", 0.0106, 0.4448, 0.6615], ["O", 0.7545, 0.3385, 0.9051], ["Y", 0.6144, 0.6206, 0.51], ["O", 0.4922, 0.3967, 0.8928], ["O", 0.4697, 0.858, 0.6333], ["O", 0.377, 0.8771, 0.4286], ["O", 0.2708, 0.5093, 0.5348], ["Y", 0.5422, 0.4297, 0.6865], ["O", 0.5612, 0.2247, 0.9555], ["Ge", 0.0296, 0.0096, 0.768], ["O", 0.2105, 0.609, 0.6939], ["O", 0.2546, 0.4969, 0.9474], ["O", 0.9623, 0.3043, 0.5252], ["O", 0.1568, 0.4311, 0.7741], ["O", 0.1674, 0.2101, 0.6658], ["O", 0.4633, 0.5237, 0.6316], ["O", 0.7051, 0.6348, 0.7678], ["O", 0.7832, 0.8682, 0.7914], ["O", 0.0842, 0.8603, 0.7737], ["O", 0.2816, 0.6501, 0.606], ["O", 0.2564, 0.3906, 0.6067], ["Y", 0.6792, 0.138, 0.6491], ["O", 0.0324, 0.0457, 0.4611], ["O", 0.0059, 0.3032, 0.8604], ["Ge", 0.5399, 0.1495, 0.7368], ["O", 0.0115, 0.5358, 0.4672], ["Y", 0.1455, 0.3648, 0.9056], ["O", 0.808, 0.5282, 0.8353], ["O", 0.6336, 0.0324, 0.7607], ["O", 0.3749, 0.8616, 0.9858], ["O", 0.7947, 0.2742, 0.8232], ["O", 0.6893, 0.9116, 0.867], ["O", 0.8454, 0.4115, 0.7608], ["Y", 0.4313, 0.3025, 0.8309], ["Ge", 0.5958, 0.2811, 0.9065], ["Ge", 0.5174, 0.6197, 0.7767], ["O", 0.7118, 0.5219, 0.9612], ["O", 0.4515, 0.8207, 0.8964], ["O", 0.2536, 0.2226, 0.8615], ["O", 0.5163, 0.8105, 0.773], ["O", 0.2776, 0.6692, 0.7874], ["O", 0.7306, 0.7699, 0.9288], ["O", 0.3704, 0.3711, 0.4284], ["O", 0.8476, 0.4445, 0.5993], ["Ge", 0.4086, 0.1431, 0.5667], ["O", 0.1231, 0.7851, 0.553], ["O", 0.5795, 0.7562, 0.5575], ["Y", 0.1018, 0.7709, 0.7042], ["Y", 0.7825, 0.5782, 0.9037], ["Y", 0.2684, 0.8967, 0.9047], ["O", 0.7024, 0.8127, 0.7083], ["O", 0.8792, 0.1662, 0.6668], ["O", 0.0209, 0.5338, 0.5623]]}, "structure_after_r2scan": {"lattice_angstrom": [[10.88, 0.0, 0.0], [0.0, 10.88, 0.0], [0.0, 0.0, 32.691]], "sites_fractional": [["Si", 0.9781, 0.9805, 0.42], ["Si", 0.2531, 0.2748, 0.4181], ["Si", 0.9629, 0.4815, 0.428], ["Si", 0.2657, 0.769, 0.415], ["Si", 0.4682, 0.978, 0.416], ["Si", 0.7623, 0.2679, 0.4164], ["Si", 0.4758, 0.4792, 0.417], ["Si", 0.7651, 0.7765, 0.4204], ["Si", 0.1126, 0.3865, 0.3787], ["Si", 0.3628, 0.1265, 0.3763], ["Si", 0.1194, 0.8767, 0.3754], ["Si", 0.3747, 0.6257, 0.3747], ["Si", 0.6218, 0.3764, 0.3751], ["Si", 0.8737, 0.1238, 0.3765], ["Si", 0.6229, 0.8784, 0.3761], ["Si", 0.8716, 0.6271, 0.3797], ["Si", 0.9998, 0.2509, 0.3352], ["Si", 0.2453, 0.9993, 0.3335], ["Si", 0.9985, 0.7459, 0.3349], ["Si", 0.2459, 0.5001, 0.3346], ["Si", 0.4968, 0.247, 0.3344], ["Si", 0.7486, 0.0016, 0.3339], ["Si", 0.5025, 0.7493, 0.3338], ["Si", 0.7503, 0.5025, 0.3349], ["Si", 0.125, 0.125, 0.2912], ["Si", 0.375, 0.375, 0.2912], ["Si", 0.125, 0.625, 0.2912], ["Si", 0.375, 0.875, 0.2912], ["Si", 0.625, 0.125, 0.2912], ["Si", 0.875, 0.375, 0.2912], ["Si", 0.625, 0.625, 0.2912], ["Si", 0.875, 0.875, 0.2912], ["Si", 0.0, 0.0, 0.2496], ["Si", 0.25, 0.25, 0.2496], ["Si", 0.0, 0.5, 0.2496], ["Si", 0.25, 0.75, 0.2496], ["Si", 0.5, 0.0, 0.2496], ["Si", 0.75, 0.25, 0.2496], ["Si", 0.5, 0.5, 0.2496], ["Si", 0.75, 0.75, 0.2496], ["Si", 0.125, 0.375, 0.208], ["Si", 0.375, 0.125, 0.208], ["Si", 0.125, 0.875, 0.208], ["Si", 0.375, 0.625, 0.208], ["Si", 0.625, 0.375, 0.208], ["Si", 0.875, 0.125, 0.208], ["Si", 0.625, 0.875, 0.208], ["Si", 0.875, 0.625, 0.208], ["Si", 0.0, 0.25, 0.1664], ["Si", 0.25, 0.0, 0.1664], ["Si", 0.0, 0.75, 0.1664], ["Si", 0.25, 0.5, 0.1664], ["Si", 0.5, 0.25, 0.1664], ["Si", 0.75, 0.0, 0.1664], ["Si", 0.5, 0.75, 0.1664], ["Si", 0.75, 0.5, 0.1664], ["Si", 0.125, 0.125, 0.1248], ["Si", 0.375, 0.375, 0.1248], ["Si", 0.125, 0.625, 0.1248], ["Si", 0.375, 0.875, 0.1248], ["Si", 0.625, 0.125, 0.1248], ["Si", 0.875, 0.375, 0.1248], ["Si", 0.625, 0.625, 0.1248], ["Si", 0.875, 0.875, 0.1248], ["Si", 0.0027, 0.001, 0.083], ["Si", 0.2542, 0.2458, 0.0814], ["Si", 0.0059, 0.4998, 0.0823], ["Si", 0.2488, 0.7468, 0.0831], ["Si", 0.5069, 0.9939, 0.0812], ["Si", 0.7531, 0.2456, 0.0829], ["Si", 0.5, 0.499, 0.0829], ["Si", 0.7506, 0.7473, 0.0817], ["Si", 0.1297, 0.3739, 0.0396], ["Si", 0.3855, 0.1217, 0.0391], ["Si", 0.1308, 0.8784, 0.0417], ["Si", 0.3673, 0.6172, 0.0412], ["Si", 0.6293, 0.3742, 0.0427], ["Si", 0.8809, 0.1243, 0.0399], ["Si", 0.624, 0.8621, 0.0365], ["Si", 0.8828, 0.6269, 0.0405], ["Si", 0.9839, 0.2747, 0.9978], ["Si", 0.2782, 0.977, 0.999], ["Si", 0.9874, 0.7776, 0.9997], ["Si", 0.2749, 0.4714, 0.9947], ["Si", 0.4929, 0.2701, 0.9987], ["Si", 0.7725, 0.9795, 0.0], ["Si", 0.4683, 0.7484, 0.9964], ["Si", 0.772, 0.4805, 0.0024], ["O", 0.0441, 0.5624, 0.8193], ["Ge", 0.9132, 0.4405, 0.5284], ["O", 0.5686, 0.4306, 0.7893], ["O", 0.7022, 0.7188, 0.46], ["O", 0.2958, 0.9873, 0.8375], ["O", 0.5033, 0.4698, 0.5511], ["Ge", 0.1451, 0.7434, 0.6053], ["Y", 0.3715, 0.3619, 0.5013], ["O", 0.6383, 0.2662, 0.7114], ["O", 0.5533, 0.1978, 0.8616], ["O", 0.4495, 0.1888, 0.7735], ["O", 0.5805, 0.6429, 0.8718], ["O", 0.5304, 0.2155, 0.5217], ["O", 0.4863, 0.5922, 0.7166], ["Y", 0.9903, 0.3075, 0.7894], ["O", 0.0537, 0.7427, 0.9563], ["Ge", 0.7923, 0.0417, 0.5602], ["Y", 0.3885, 0.5981, 0.8994], ["O", 0.8723, 0.3732, 0.9918], ["O", 0.4729, 0.9865, 0.5559], ["O", 0.1941, 0.7089, 0.8903], ["Ge", 0.7301, 0.4496, 0.7964], ["Y", 0.0822, 0.1415, 0.5137], ["O", 0.8834, 0.8794, 0.9849], ["O", 0.2278, 0.0207, 0.9556], ["O", 0.0064, 0.994, 0.7214], ["O", 0.3614, 0.3272, 0.6764], ["O", 0.8105, 0.1156, 0.8755], ["O", 0.2833, 0.8762, 0.721], ["O", 0.5062, 0.5113, 0.4644], ["O", 0.6888, 0.3392, 0.641], ["O", 0.9242, 0.749, 0.8797], ["O", 0.4972, 0.2398, 0.6005], ["O", 0.7361, 0.0359, 0.9567], ["Ge", 0.8273, 0.2723, 0.8696], ["O", 0.0113, 0.6647, 0.6238], ["Ge", 0.7723, 0.658, 0.7199], ["O", 0.3136, 0.1197, 0.6106], ["O", 0.947, 0.0336, 0.5533], ["O", 0.0851, 0.014, 0.8771], ["Y", 0.6668, 0.3636, 0.5753], ["O", 0.2999, 0.4984, 0.8383], ["Ge", 0.9842, 0.5119, 0.609], ["O", 0.8631, 0.3701, 0.4308], ["Y", 0.3267, 0.8618, 0.7854], ["O", 0.8837, 0.1123, 0.7897], ["O", 0.5128, 0.0367, 0.4592], ["O", 0.7434, 0.5416, 0.685], ["Ge", 0.3695, 0.5195, 0.5821], ["O", 0.8724, 0.8776, 0.4317], ["O", 0.1164, 0.1185, 0.7919], ["O", 0.2942, 0.1895, 0.5336], ["O", 0.7419, 0.1805, 0.5811], ["O", 0.187, 0.8305, 0.648], ["Y", 0.9059, 0.7069, 0.8089], ["O", 0.9871, 0.5244, 0.9113], ["O", 0.6969, 0.2174, 0.4578], ["Ge", 0.1926, 0.5465, 0.8012], ["Ge", 0.0458, 0.6715, 0.9066], ["Ge", 0.5843, 0.7997, 0.8872], ["O", 0.7157, 0.0154, 0.5129], ["O", 0.4903, 0.0862, 0.6853], ["Ge", 0.013, 0.131, 0.6917], ["O", 0.4749, 0.667, 0.9558], ["O", 0.205, 0.7041, 0.4536], ["Y", 0.3762, 0.6877, 0.6665], ["Y", 0.3087, 0.9941, 0.6663], ["O", 0.2082, 0.2586, 0.4648], ["Ge", 0.1755, 0.0962, 0.8429], ["Ge", 0.3515, 0.2714, 0.6266], ["Y", 0.1426, 0.644, 0.5111], ["O", 0.7587, 0.4773, 0.5179], ["O", 0.3837, 0.3688, 0.9906], ["Ge", 0.6163, 0.1168, 0.4894], ["O", 0.0441, 0.2524, 0.9535], ["Y", 0.6935, 0.0778, 0.8212], ["O", 0.0142, 0.2713, 0.7212], ["Ge", 0.5502, 0.8757, 0.5876], ["Y", 0.8414, 0.3593, 0.6906], ["Y", 0.8275, 0.9385, 0.9087], ["Y", 0.1766, 0.406, 0.6988], ["Ge", 0.6625, 0.878, 0.7546], ["O", 0.9252, 0.6808, 0.7352], ["O", 0.6953, 0.9559, 0.5989], ["O", 0.015, 0.4242, 0.6527], ["O", 0.7275, 0.3547, 0.9027], ["Y", 0.616, 0.62, 0.5088], ["O", 0.4658, 0.4045, 0.8913], ["O", 0.4597, 0.8602, 0.6322], ["O", 0.3701, 0.8709, 0.4288], ["O", 0.2925, 0.5273, 0.5306], ["Y", 0.5529, 0.4378, 0.6806], ["O", 0.5462, 0.2297, 0.9537], ["Ge", 0.9961, 0.0072, 0.7761], ["O", 0.2095, 0.5997, 0.6925], ["O", 0.2386, 0.4966, 0.9468], ["O", 0.9613, 0.2935, 0.5198], ["O", 0.1732, 0.4175, 0.767], ["O", 0.1576, 0.1359, 0.6705], ["O", 0.465, 0.5343, 0.629], ["O", 0.6953, 0.619, 0.767], ["O", 0.7815, 0.8733, 0.7901], ["O", 0.051, 0.8614, 0.7882], ["O", 0.2782, 0.6441, 0.605], ["O", 0.2801, 0.3848, 0.5973], ["Y", 0.6755, 0.1384, 0.6459], ["O", 0.0393, 0.0403, 0.4594], ["O", 0.9791, 0.3097, 0.8603], ["Ge", 0.5396, 0.1534, 0.7319], ["O", 0.9913, 0.5219, 0.4758], ["Y", 0.1192, 0.3631, 0.9067], ["O", 0.7963, 0.5404, 0.8347], ["O", 0.649, 0.043, 0.7515], ["O", 0.375, 0.865, 0.9871], ["O", 0.7623, 0.2948, 0.8198], ["O", 0.6591, 0.9235, 0.8625], ["O", 0.8406, 0.4141, 0.7575], ["Y", 0.4143, 0.3187, 0.8272], ["Ge", 0.5716, 0.292, 0.905], ["Ge", 0.5119, 0.6023, 0.7732], ["O", 0.7143, 0.5371, 0.9624], ["O", 0.4247, 0.8186, 0.8891], ["O", 0.2329, 0.2419, 0.857], ["O", 0.5174, 0.8369, 0.7714], ["O", 0.2285, 0.6846, 0.7753], ["O", 0.7047, 0.7821, 0.9233], ["O", 0.3727, 0.3689, 0.4277], ["O", 0.851, 0.4508, 0.5871], ["Ge", 0.4169, 0.1339, 0.5624], ["O", 0.1292, 0.7891, 0.5555], ["O", 0.5736, 0.7475, 0.558], ["Y", 0.1132, 0.7574, 0.7186], ["Y", 0.7625, 0.5872, 0.9019], ["Y", 0.2477, 0.9058, 0.9025], ["O", 0.7034, 0.8031, 0.7084], ["O", 0.8681, 0.1542, 0.6685], ["O", 0.04, 0.5189, 0.5557]]}, "definitions": "The barrier for holes is the channel's valence edge less the insulator's, and that for electrons is the insulator's conduction edge less the channel's. By our own rule, the glass's valence edge passes over one filled level for every 20 anions, which in oxides usually puts it 0.2 to 0.7 eV under the highest, and with nitrogen can put it further. Its conduction edge passes over up to as many empty levels that are spread over fewer than ten atoms.", "notes_on_the_results": {"why_null": "Most of this design's stacks have no gap, so charge can cross their interfaces and pin the line-up. The mean barriers are left null, as are those of each stack with no gap."}, "run_times": ["r²SCAN and HSE06 on the channel's crystal in our DFT code (8 atoms): 26 s on 16 vCPUs (Intel Xeon).", "melt, quench and vibrations of the glass with PET-MAD, 6 runs (110 atoms): 1,279 to 2,156 s each on 4 vCPUs (AMD EPYC, Intel Xeon).", "r²SCAN relaxation of the glass in our DFT code, 6 runs (110 atoms): 194 to 451 s each on 16 vCPUs (AMD EPYC, Intel Xeon).", "levels of the glass in our DFT code, once with HSE06 and twice with dielectric-dependent PBE0, 6 runs (110 atoms): 304 to 824 s each on 16 vCPUs (AMD EPYC, Intel Xeon).", "melt and quench of the insulator on the channel with PET-MAD, 10 runs (225 atoms): 1,049 to 1,300 s each on 16 vCPUs (AMD EPYC).", "r²SCAN relaxation of the stack in our DFT code, 10 runs (225 atoms): 110 to 532 s each on 16 vCPUs (AMD EPYC, Intel Xeon)."]}